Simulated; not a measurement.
{"formula": "MnPd15Zn4", "space_group": "P4/mmm", "property": "Bader charges", "method": {"name": "r²SCAN, with Bader's analysis of the density", "program": "our DFT code", "known_error": "In our tests on over 100 crystals, our DFT code's and VASP's mean charges of an element differed by 0.01 e in the median, and by about 0.3 e at most, in perchlorates, where our DFT code's match a calculation with all the electrons."}, "notes": ["Sites are numbered by element in the order of the structure's list, and are given only where an element's atoms differ by 0.05 e or more.", "A Bader charge is not an oxidation state: in a salt it's usually smaller, and in an alloy it also counts how the atoms share the space.", "Our own script averages the atoms' charges, and gives any maximum of the density on a bond between two like atoms of a non-metal or metalloid to those atoms.", "Electrons between the atoms, as in an electride, count as an atom's unless the density has a maximum there.", "The remaining notes are on the crystal's structure and ground state.", "r²SCAN can give a metal moments that are too large, or that the real one lacks, and can choose the wrong order."], "caution": "The crystal's structure or ground state is in some doubt; see the notes after the results.", "structure": {"cell": {"a": 3.877, "c": 19.398}, "sites": [["Mn", "1a", 0, 0, 0], ["Pd", "1c", 0.5, 0.5, 0], ["Pd", "2e", 0, 0.5, 0.5], ["Pd", "2h", 0.5, 0.5, 0.2005], ["Pd", "2h", 0.5, 0.5, 0.4004], ["Pd", "4i", 0, 0.5, 0.1012], ["Pd", "4i", 0, 0.5, 0.3008], ["Zn", "2g", 0, 0, 0.2019], ["Zn", "2g", 0, 0, 0.4002]], "relaxed_in": "r²SCAN", "starting_structure": "a calculated one from the Alexandria database"}, "values": {"mean_charges_e": {"Mn": 0.98, "Pd": -0.22, "Zn": 0.58}, "charges_of_unlike_sites_e": {"Pd1": -0.32, "Pd2": -0.19, "Pd3": -0.19, "Pd4": -0.19, "Pd5": -0.26, "Pd6": -0.2}, "mean_basin_volumes_Å3": {"Mn": 10.7, "Pd": 15.7, "Zn": 11.2}}, "ground_state": {"method": "r²SCAN", "program": "our DFT code", "energy_above_hull_meV_per_atom": 41, "magnetic_order": "ferromagnetic", "kind_of_order_is_decided_in_this_method": false}, "notes_on_the_results": {"notes": ["The remaining notes are on the crystal's structure and ground state.", "The magnetic order is undecided, since the lowest states are too close to rank with confidence."]}, "run_times": {"this_property": ["Our DFT code, r²SCAN single point with Bader charges (20 atoms, 784 k-points, spin-polarised): 2.5 min on 16 vCPUs (Intel Xeon)."]}}